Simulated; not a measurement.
{"formula": "TaV5Ru6", "space_group": "Cmmm", "property": "plasma frequency and Fermi velocity", "method": {"name": "r²SCAN", "program": "The DFT code and BoltzTraP2 26.3.1", "known_error": "In our tests on 28 metals, its plasma frequencies missed the measured ones by 13% in the median and were mostly too high, most of all in the magnets Fe and FeSn, at 1.7 and 2.6 times the measured."}, "notes": ["BoltzTraP2 interpolated the bands from 9936 irreducible k-points. The sums over the Fermi surface are at 300 K, without spin–orbit coupling. The plasma frequency is Drude's, unscreened. All electrons are taken to have one mean free path λ, which isn't calculated. Correlations that make electrons heavier are left out.", "These are the figures of the magnetic order that is given, and can change much with that order.", "The remaining notes are on the crystal's structure and ground state.", "r²SCAN can give a metal moments that are too large, or that the real one lacks, and can choose the wrong order."], "structure": {"cell": {"a": 4.275, "b": 12.812, "c": 6.089}, "sites": [["Ta", "2a", 0, 0, 0], ["V", "2d", 0, 0, 0.5], ["V", "4i", 0, 0.3276, 0], ["V", "4j", 0, 0.3326, 0.5], ["Ru", "4l", 0, 0.5, 0.2585], ["Ru", "8n", 0, 0.1664, 0.2589]], "relaxed_in": "r²SCAN", "starting_structure": "a calculated one from the Alexandria database"}, "values": {"plasma_frequency_eV": 4.32, "rms_fermi_velocity_1e5_m_per_s": 3.1, "resistivity_times_mean_free_path_1e-16_ohm_m2": 9.7, "lowest_plasma_frequency_eV": 4.1, "highest_plasma_frequency_eV": 4.49, "resistivity_times_mean_free_path_along_best_axis_1e-16_ohm_m2": 8.82, "resistivity_times_mean_free_path_along_worst_axis_1e-16_ohm_m2": 11.0, "spin_polarisation_of_current_percent": -2}, "ground_state": {"method": "r²SCAN", "program": "dft", "energy_above_hull_meV_per_atom": 49, "magnetic_order": "ferromagnetic"}, "notes_on_the_results": {"notes": ["The plasma frequency is 4.49 eV along a, 4.36 along c and 4.10 along b, with a root mean square of 4.32.", "The resistivity times λ is 8.82 × 10⁻¹⁶ Ω m² along a, 9.56 along c and 11.0 along b, with a harmonic mean of 9.70.", "The mean plasma frequency is 3.03 eV for the majority spin and 3.08 eV for the minority spin, which add in squares. In these sums the two spins have 0.89 and 0.14 states per eV and atom, with root-mean-square velocities of 2.33 and 6.02 × 10⁵ m/s. With one relaxation time, the current's spin polarisation is 2%, in favour of the minority spin."]}, "run_times": {"this_property": ["r²SCAN single point with band energies, 46 runs (12 atoms, 540 k-points, spin-polarised): from 23 s (bands at 216 k-points) to 1.7 min (bands at 414 k-points) on 16 vCPUs, summing to 36 min.", "BoltzTraP2, band interpolation and Boltzmann transport, 4 runs (12 atoms, 26 bands): from 7 s (88 irreducible k-points) to 18 s (1,368 irreducible k-points) on 4 vCPUs (AMD EPYC), summing to 45 s.", "BoltzTraP2, band interpolation and Boltzmann transport, 2 runs (12 atoms, 26 bands): 1.7 min (3,531 irreducible k-points) and 6.4 min (9,936 irreducible k-points) on 32 vCPUs (AMD EPYC).", "Together these used 14 vCPU-hours."]}}